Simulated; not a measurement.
{"formula": "Al5C3N", "space_group": "P6_3mc", "property": "point defect", "of": {"defect": "N vacancy"}, "method": {"name": "r²SCAN supercell at one k-point, searched from several starting structures in PBEsol, corrected for its size, and set against HSE06's band edges", "program": "VASP 6.6.1, with our DFT code for the band edges and the permittivity, and pydefect 0.10.1 for the correction", "known_error": "Seven anion vacancies' levels were 0.6 eV from measured ones on average; formation energies were 0.5 eV off for Schottky and Frenkel pairs, nearly all in halides, and a like calculation of neutral oxygen vacancies was 0.8 eV off."}, "notes": ["Charges from +3 to −1 were calculated, in a supercell of 126 atoms whose images lie 8.7 Å apart. There, at one mean-value k-point, away from Γ, VASP relaxed twelve defect structures with PBEsol, and then, with r²SCAN, the best at each charge that the defect held. A relaxation stops, often at its first step in the second functional, once it is predicted to gain under 4 meV more in the first or 8 meV in the second, and that gain is counted. One that runs out of steps may have up to 50 meV left. The size correction (after Kumagai and Oba) uses a static permittivity of 13.8 to 14.4 by axis.", "Aligned by the mean electrostatic potential, HSE06's valence-band top lies 0.52 eV below r²SCAN's, and its conduction-band bottom 0.04 eV below r²SCAN's, whose gap is 1.14 eV with the supercell's settings. Unless it is said below, a deep level stays put while those edges move, so its depth changes by that edge's shift.", "The remaining notes are on the crystal's structure and ground state.", "A real form can lie above another if it is made at high pressure or temperature. DFT can also misrank two forms, as r²SCAN puts rutile above anatase, and hcp Co above bcc.", "The gap in r²SCAN is typically 20 to 30% too narrow, by our tests."], "caution": "Some of these results are doubtful; see the notes after them.", "structure": {"cell": {"a": 3.289, "c": 21.682}, "sites": [["Al", "2a", 0, 0, 0], ["Al", "2a", 0, 0, 0.1883], ["Al", "2b", "1/3", "2/3", 0.0846], ["Al", "2b", "1/3", "2/3", 0.3028], ["Al", "2b", "1/3", "2/3", 0.8946], ["C", "2a", 0, 0, 0.0985], ["C", "2a", 0, 0, 0.3455], ["C", "2b", "1/3", "2/3", 0.9817], ["N", "2b", "1/3", "2/3", 0.218]], "relaxed_in": "r²SCAN", "starting_structure": "a measured one from the Crystallography Open Database"}, "values": {"host_band_gap_eV": 1.63, "stable_charges": [1, 0], "further_charges_may_be_stable": true, "transition_levels": [{"charges": "+1/0", "above_valence_band_eV": null, "below_conduction_band_eV": null}], "formation_energy_with_fermi_level_at_valence_band_top_eV": {"+1": 0.43, "0": null}, "formation_energy_with_fermi_level_in_mid_gap_eV": 1.24, "growth_for_these_energies": {"favours_the_defect": "most", "chemical_potentials_from_elements_at_0_K_eV": {"N": -3.26}, "in_equilibrium_with": ["the phases into which the crystal would decompose, in its place", "elemental Al", "solid Al₄C₃ from the Materials Project"]}, "opposite_growth": {"chemical_potentials_from_elements_at_0_K_eV": {"N": -2.88}, "in_equilibrium_with": ["the phases into which the crystal would decompose, in its place", "elemental C", "solid AlN from the Materials Project"], "adds_to_formation_energy_eV": 0.39}}, "ground_state": {"method": "r²SCAN", "program": "our DFT code", "energy_above_hull_meV_per_atom": 55, "magnetic_order": "none"}, "notes_on_the_results": {"notes": ["The level (+1/0) isn't settled: at a charge of 0, not every starting structure settled in the search for a distortion that traps its electron. It isn't known whether the defect can turn negative.", "At a charge of +1, its 4 nearest Al (at first 1.84 to 2.01 Å away) move by up to 0.2 Å outwards and 0.1 Å inwards.", "These energies put the crystal 55 meV per atom above its competing phases of other formulas, so it is taken as level with them, which narrows the chemical potentials' range or fixes them.", "These further numbers aren't settled. A state at a charge of 0 isn't counted, since a carrier might trap itself more deeply. If it is counted, then by r²SCAN's own states, at +1, 0 and −1, (+1/0) lies 0.03 eV below the conduction-band bottom. At a charge of 0 the search for a trapped electron found one that is bound by 0.23 eV, but only 13% of it lies on its leading atom. The distortion that traps the electron costs 0.56 eV, so that its light would peak at 0.83 eV.", "These numbers aren't settled, and are only for information. With the Fermi level at the valence-band top, the formation energy came out at 2.03 eV or less at a charge of 0. A bound isn't a run's energy, but that of the next charge with a weakly bound carrier added.", "With the Fermi level at the valence-band top, the formation energy is 3.80 eV at a charge of −1. By these runs that charge is never stable, and in a larger cell the defect may not keep it.", "N₂ is taken as no richer than at 1000 K and 1 bar, and all else is at 0 K. No growth is in equilibrium with so unstable a crystal. Its own atoms' chemical potentials are on average 0.05 eV higher than those that are used, and one element's may be several times that, which would shift the formation energies, but not the levels.", "The remaining notes are on the crystal's structure and ground state.", "Another structure of this formula, one from the Materials Project in space group P6_3/mmc, lies 9 meV per atom below the crystal."]}, "run_times": {"this_property": ["Our DFT code, r²SCAN single point (18 atoms, 98 k-points): 10 s on 4 vCPUs (AMD EPYC).", "Our DFT code, HSE06 single point (18 atoms, 128 k-points): 36 s on 16 vCPUs (AMD EPYC).", "Our DFT code, r²SCAN single point with band energies (18 atoms, 162 k-points, bands at 4 k-points): 32 s on 4 vCPUs (Intel Xeon).", "Our DFT code, r²SCAN DFPT Γ-point phonons, permittivity and Born charges with their ground state (18 atoms, 128 k-points, further k-points of its own for the field's response): 39 s on 16 vCPUs (AMD EPYC).", "pydefect, finite-size charge corrections, 14 runs: 2 to 6 s each on 4 vCPUs (AMD EPYC), summing to 43 s.", "Its runs, timed or not, include those on the perfect crystal, and any on an element, but not those behind its hull of competing phases."]}}